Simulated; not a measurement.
{"material": "amorphous Hf₀.₈Si₀.₂O₂ on GaAs", "family": "amorphous insulators on silicon, germanium and other cubic channels", "design": {"channel": "GaAs", "host": "Hf", "guest": "Si", "share": 0.2, "nitrogen": 0}, "what": "one periodic stack of amorphous Hf₀.₈Si₀.₂O₂ and GaAs(001), with two interfaces", "formula": "Ga48Hf36As40O102Si9", "method": "A stack is periodic, with two abrupt interfaces on GaAs(001), and has no native oxide, interlayer, hydrogen or fixed charge. Both of the channel's faces end in Ga. The insulator has just enough extra anions to take the electrons of the faces' cut bonds. The insulator was melted and quenched between the faces by the learned potential PET-MAD, with every mass set to 25 u, under restraints that keep the channel whole, its back bonds free of anions, the anions apart and the film unpolarised. Then r²SCAN relaxed it for up to about eight steps at one k-point, with the channel's inner planes held, and lined up the two sides by the potentials at their atoms. The insulator's edges are medians over 6 cells of the glass alone, which PET-MAD quenched and r²SCAN relaxed. They are from PBE0 with 1/ε∞ of exact exchange, in one snapshot of PET-MAD's zero-point and 300 K vibrations. The channel's edges are HSE06's at r²SCAN's lattice, with the valence edge raised as spin–orbit coupling raises r²SCAN's. The code is our DFT code, but for the channel's lattice and spin–orbit shift and the glass's ε∞, which are VASP's.", "check_against_measurements": {"summary": "This method failed its check, against internal photoemission from one group on 12 channels and photoemission from seven groups on silicon. Between channels, a change in the insulator's conduction edge over the channel's valence edge was 0.68 eV off (root mean square), where 0.5 was allowed and predicting no change gives 0.70. A change of insulator was 0.69 eV off for electrons, against 0.64, and 0.87 for holes, against 0.92. Without silica, both were about twice as far off as predicting no change. Against internal photoemission, the conduction edges of insulators other than silica lay 0.5 eV too low on silicon, on average, and 0.5 eV too high on germanium. Barriers for holes were 0.7 eV too high on average, and Al₂O₃'s and HfO₂'s on silicon 0.9 to 2.3 eV too high. Nine of the alloy channels weren't compared, SiGe among them. The channel's gap, which the barrier for electrons subtracts, is unchecked, as are the density, the permittivity and the bonds.", "properties": {}}, "caveats": ["The potential feels no long-range field, and it sets where the ions near the interface end up, and so the interface's dipole. Melting eight pairs again in r²SCAN moved their mean barriers by up to 0.7 eV, and the standard errors leave that out.", "A stack has a gap if r²SCAN gives it over 0.3 eV at its one k-point. The others are averaged in, and the mean is unsound if they are the majority.", "By our own rule, a cell is partly crystallised if its cations' strongest Bragg peak is over half a perfect crystal's. Glassy ones have 0.15 to 0.4 of it, and some lie between.", "The hybrid's gaps of these glasses can miss those of real films by about 2 eV either way. Silica's is 9.9 eV against a measured 8.9 (Afanas'ev and Stesmans, 2000)."], "this_stack": {"electron_barrier_ev": 2.594, "hole_barrier_ev": 2.771, "r2scan_gap_at_one_k_point_ev": 1.694}, "mean_of_all_stacks": {"electron_barrier_ev": 2.361, "hole_barrier_ev": 3.006, "percent_with_a_gap": 90.0}, "partly_crystallised": false, "strongest_bragg_peak_of_the_cations": 0.179, "mean_atom_of_the_channel_faces": {"bonds_to_insulator_anions": 2.0, "bonds_to_insulator_cations": 0.062, "bonds_along_the_face": 0.0, "share_with_under_four_bonds": 0.062}, "largest_force_left_ev_angstrom": 0.092, "quench_ps": 13.8, "structure_from_learned_potential": {"lattice_angstrom": [[11.336, 0.0, 0.0], [0.0, 11.336, 0.0], [0.0, 0.0, 32.42]], "sites_fractional": [["Ga", 0.9737, 0.9655, 0.4366], ["Ga", 0.2872, 0.2718, 0.4399], ["Ga", 0.0095, 0.5148, 0.4305], ["Ga", 0.2244, 0.7249, 0.4479], ["Ga", 0.5018, 0.0011, 0.4233], ["Ga", 0.7109, 0.2117, 0.4238], ["Ga", 0.4839, 0.4864, 0.4382], ["Ga", 0.731, 0.7781, 0.4544], ["As", 0.1356, 0.3739, 0.396], ["As", 0.3729, 0.1355, 0.3896], ["As", 0.1269, 0.866, 0.3974], ["As", 0.368, 0.6268, 0.3986], ["As", 0.6234, 0.3812, 0.3926], ["As", 0.8794, 0.1191, 0.394], ["As", 0.6354, 0.8665, 0.3916], ["As", 0.863, 0.6371, 0.396], ["Ga", 0.0054, 0.2533, 0.3507], ["Ga", 0.246, 0.9985, 0.3511], ["Ga", 0.9963, 0.7468, 0.3513], ["Ga", 0.2513, 0.5016, 0.3505], ["Ga", 0.501, 0.2535, 0.3475], ["Ga", 0.7518, 0.9976, 0.3483], ["Ga", 0.4985, 0.747, 0.3512], ["Ga", 0.7574, 0.507, 0.3501], ["As", 0.125, 0.125, 0.306], ["As", 0.375, 0.375, 0.306], ["As", 0.125, 0.625, 0.306], ["As", 0.375, 0.875, 0.306], ["As", 0.625, 0.125, 0.306], ["As", 0.875, 0.375, 0.306], ["As", 0.625, 0.625, 0.306], ["As", 0.875, 0.875, 0.306], ["Ga", 0.0, 0.0, 0.2623], ["Ga", 0.25, 0.25, 0.2623], ["Ga", 0.0, 0.5, 0.2623], ["Ga", 0.25, 0.75, 0.2623], ["Ga", 0.5, 0.0, 0.2623], ["Ga", 0.75, 0.25, 0.2623], ["Ga", 0.5, 0.5, 0.2623], ["Ga", 0.75, 0.75, 0.2623], ["As", 0.125, 0.375, 0.2185], ["As", 0.375, 0.125, 0.2185], ["As", 0.125, 0.875, 0.2185], ["As", 0.375, 0.625, 0.2185], ["As", 0.625, 0.375, 0.2185], ["As", 0.875, 0.125, 0.2185], ["As", 0.625, 0.875, 0.2185], ["As", 0.875, 0.625, 0.2185], ["Ga", 0.0, 0.25, 0.1748], ["Ga", 0.25, 0.0, 0.1748], ["Ga", 0.0, 0.75, 0.1748], ["Ga", 0.25, 0.5, 0.1748], ["Ga", 0.5, 0.25, 0.1748], ["Ga", 0.75, 0.0, 0.1748], ["Ga", 0.5, 0.75, 0.1748], ["Ga", 0.75, 0.5, 0.1748], ["As", 0.125, 0.125, 0.1311], ["As", 0.375, 0.375, 0.1311], ["As", 0.125, 0.625, 0.1311], ["As", 0.375, 0.875, 0.1311], ["As", 0.625, 0.125, 0.1311], ["As", 0.875, 0.375, 0.1311], ["As", 0.625, 0.625, 0.1311], ["As", 0.875, 0.875, 0.1311], ["Ga", 0.0009, 0.999, 0.0846], ["Ga", 0.2489, 0.2517, 0.0882], ["Ga", 0.9966, 0.5059, 0.0875], ["Ga", 0.2446, 0.7558, 0.0878], ["Ga", 0.5041, 0.9988, 0.0859], ["Ga", 0.7513, 0.2493, 0.0868], ["Ga", 0.5024, 0.4981, 0.0868], ["Ga", 0.7501, 0.7514, 0.0854], ["As", 0.1306, 0.3856, 0.0466], ["As", 0.3695, 0.1262, 0.0442], ["As", 0.1214, 0.8724, 0.0395], ["As", 0.3782, 0.6334, 0.0479], ["As", 0.6294, 0.3714, 0.04], ["As", 0.8808, 0.1349, 0.0393], ["As", 0.6391, 0.8849, 0.0405], ["As", 0.8786, 0.6299, 0.0405], ["Ga", 0.0042, 0.2783, 0.0005], ["Ga", 0.271, 0.9805, 0.0002], ["Ga", 0.0103, 0.739, 0.9898], ["Ga", 0.2362, 0.532, 0.0058], ["Ga", 0.5127, 0.2247, 0.001], ["Ga", 0.7374, 0.0443, 0.992], ["Ga", 0.4906, 0.7689, 0.0051], ["Ga", 0.7817, 0.477, 0.9992], ["O", 0.6902, 0.0475, 0.866], ["Hf", 0.4819, 0.3777, 0.527], ["Hf", 0.3598, 0.915, 0.8065], ["O", 0.3745, 0.8617, 0.9795], ["Hf", 0.8926, 0.946, 0.5284], ["Hf", 0.8377, 0.3766, 0.827], ["Hf", 0.6839, 0.4867, 0.6234], ["O", 0.1505, 0.6424, 0.5877], ["O", 0.9144, 0.1752, 0.8241], ["O", 0.0953, 0.4139, 0.604], ["O", 0.1575, 0.6693, 0.8572], ["O", 0.6033, 0.6727, 0.861], ["Si", 0.7566, 0.7801, 0.6099], ["O", 0.9504, 0.404, 0.7111], ["O", 0.4003, 0.9098, 0.4529], ["O", 0.5478, 0.5245, 0.4893], ["Hf", 0.2678, 0.356, 0.5914], ["Hf", 0.0814, 0.3498, 0.7489], ["Si", 0.0444, 0.1197, 0.8115], ["O", 0.3178, 0.7172, 0.7232], ["O", 0.3711, 0.6987, 0.903], ["Si", 0.2559, 0.2135, 0.6888], ["Hf", 0.6359, 0.6211, 0.9192], ["Hf", 0.3148, 0.2273, 0.8336], ["O", 0.0287, 0.6336, 0.7965], ["O", 0.9278, 0.8508, 0.9582], ["Hf", 0.6252, 0.6347, 0.5302], ["Hf", 0.9728, 0.3573, 0.6521], ["Hf", 0.5726, 0.096, 0.917], ["O", 0.9416, 0.6474, 0.932], ["O", 0.094, 0.232, 0.9579], ["O", 0.0899, 0.6391, 0.462], ["O", 0.5869, 0.1565, 0.759], ["O", 0.7597, 0.0599, 0.5189], ["O", 0.5542, 0.6755, 0.9663], ["O", 0.3217, 0.4435, 0.5442], ["Hf", 0.8451, 0.1422, 0.8824], ["O", 0.492, 0.2618, 0.9456], ["O", 0.5988, 0.241, 0.5172], ["O", 0.4478, 0.3135, 0.8038], ["O", 0.4904, 0.7329, 0.5557], ["O", 0.8553, 0.534, 0.8592], ["Hf", 0.6254, 0.8533, 0.8509], ["Si", 0.8892, 0.7768, 0.9168], ["O", 0.7176, 0.6476, 0.5905], ["O", 0.979, 0.5518, 0.6437], ["O", 0.3089, 0.8204, 0.6028], ["O", 0.3046, 0.4937, 0.8712], ["O", 0.879, 0.3184, 0.8886], ["Hf", 0.1716, 0.6732, 0.754], ["O", 0.8161, 0.8531, 0.5725], ["O", 0.4229, 0.8479, 0.6699], ["O", 0.172, 0.8068, 0.9154], ["Si", 0.6284, 0.1056, 0.5067], ["Si", 0.4519, 0.4734, 0.6614], ["Hf", 0.3411, 0.8717, 0.9165], ["O", 0.1435, 0.1661, 0.846], ["O", 0.9509, 0.5598, 0.5626], ["O", 0.1466, 0.0126, 0.6237], ["O", 0.5966, 0.4754, 0.5637], ["O", 0.0312, 0.7981, 0.5303], ["O", 0.4503, 0.7807, 0.8291], ["O", 0.0025, 0.4027, 0.8035], ["O", 0.5483, 0.372, 0.6438], ["Hf", 0.1134, 0.8446, 0.8515], ["Hf", 0.8508, 0.6523, 0.8072], ["Hf", 0.1416, 0.5047, 0.8325], ["O", 0.288, 0.7406, 0.5017], ["Hf", 0.6383, 0.579, 0.7409], ["O", 0.7507, 0.1082, 0.9374], ["O", 0.7075, 0.2647, 0.8378], ["O", 0.0879, 0.4811, 0.8939], ["O", 0.274, 0.0706, 0.6952], ["Hf", 0.4405, 0.867, 0.5085], ["O", 0.7567, 0.7959, 0.817], ["O", 0.5128, 0.1147, 0.6792], ["O", 0.4271, 0.0372, 0.6057], ["O", 0.4056, 0.3614, 0.4641], ["O", 0.0469, 0.9785, 0.8164], ["O", 0.2636, 0.9484, 0.5326], ["O", 0.5289, 0.0124, 0.5213], ["Si", 0.047, 0.552, 0.599], ["O", 0.4705, 0.4818, 0.7113], ["O", 0.0777, 0.18, 0.7675], ["O", 0.8007, 0.6703, 0.7448], ["O", 0.3415, 0.2665, 0.7252], ["O", 0.8395, 0.7608, 0.6498], ["O", 0.8588, 0.8777, 0.4677], ["O", 0.1936, 0.4894, 0.739], ["Hf", 0.149, 0.1401, 0.9129], ["O", 0.915, 0.3975, 0.9762], ["Hf", 0.4421, 0.1044, 0.7348], ["O", 0.2112, 0.8164, 0.7942], ["O", 0.3152, 0.2272, 0.6422], ["O", 0.7453, 0.7736, 0.9099], ["Hf", 0.1949, 0.7821, 0.5526], ["O", 0.8147, 0.3782, 0.6259], ["O", 0.7182, 0.5453, 0.6831], ["O", 0.7552, 0.4997, 0.7891], ["O", 0.2925, 0.5788, 0.7997], ["O", 0.0068, 0.0478, 0.5626], ["O", 0.6292, 0.8366, 0.6216], ["O", 0.62, 0.103, 0.4539], ["Hf", 0.8937, 0.6455, 0.6912], ["O", 0.3019, 0.4873, 0.9552], ["Hf", 0.3084, 0.9702, 0.6407], ["Hf", 0.9518, 0.6268, 0.5075], ["O", 0.9493, 0.8065, 0.8725], ["Hf", 0.4846, 0.1904, 0.6266], ["O", 0.9381, 0.4763, 0.4789], ["O", 0.5206, 0.4926, 0.8941], ["O", 0.9914, 0.0699, 0.9004], ["O", 0.475, 0.1699, 0.8689], ["O", 0.0252, 0.0252, 0.4864], ["Si", 0.0703, 0.1148, 0.6018], ["O", 0.2314, 0.1909, 0.483], ["O", 0.0428, 0.7011, 0.7137], ["O", 0.1658, 0.1951, 0.573], ["Hf", 0.4785, 0.7545, 0.6175], ["O", 0.2547, 0.0267, 0.9443], ["O", 0.7486, 0.5074, 0.9436], ["O", 0.3268, 0.4541, 0.64], ["O", 0.1396, 0.6374, 0.9761], ["O", 0.2802, 0.2632, 0.8955], ["O", 0.2269, 0.358, 0.8021], ["O", 0.5109, 0.5429, 0.7879], ["O", 0.5912, 0.7777, 0.4878], ["Hf", 0.4399, 0.6057, 0.8448], ["Hf", 0.2078, 0.6248, 0.915], ["O", 0.5133, 0.9334, 0.9055], ["O", 0.4266, 0.2715, 0.5746], ["O", 0.3484, 0.0946, 0.7933], ["Si", 0.433, 0.7967, 0.7177], ["O", 0.2728, 0.9456, 0.8619], ["O", 0.781, 0.6685, 0.4992], ["O", 0.422, 0.9198, 0.7442], ["O", 0.5756, 0.0801, 0.9822], ["O", 0.5542, 0.7264, 0.7258], ["O", 0.5093, 0.5938, 0.6402], ["O", 0.1313, 0.2802, 0.6885], ["Hf", 0.9224, 0.4738, 0.9169], ["Hf", 0.3919, 0.3894, 0.9167], ["Hf", 0.3699, 0.4381, 0.766], ["O", 0.5404, 0.9741, 0.8154], ["Hf", 0.5849, 0.1537, 0.8195], ["Hf", 0.1614, 0.0842, 0.5204], ["O", 0.9858, 0.1923, 0.6294]]}, "structure_after_r2scan": {"lattice_angstrom": [[11.336, 0.0, 0.0], [0.0, 11.336, 0.0], [0.0, 0.0, 32.42]], "sites_fractional": [["Ga", 0.972, 0.9599, 0.4371], ["Ga", 0.2862, 0.2666, 0.4404], ["Ga", 0.012, 0.5106, 0.4311], ["Ga", 0.2258, 0.7197, 0.447], ["Ga", 0.502, 0.9988, 0.4235], ["Ga", 0.7124, 0.2083, 0.425], ["Ga", 0.4842, 0.4799, 0.4383], ["Ga", 0.7332, 0.7697, 0.4537], ["As", 0.1366, 0.3711, 0.3963], ["As", 0.3734, 0.1328, 0.3896], ["As", 0.127, 0.864, 0.3976], ["As", 0.3699, 0.6228, 0.3986], ["As", 0.6248, 0.3772, 0.3929], ["As", 0.8799, 0.1161, 0.3943], ["As", 0.6355, 0.8651, 0.3918], ["As", 0.8644, 0.6325, 0.3964], ["Ga", 0.0048, 0.2522, 0.3509], ["Ga", 0.2451, 0.9969, 0.3511], ["Ga", 0.9962, 0.7464, 0.3515], ["Ga", 0.2512, 0.5003, 0.3505], ["Ga", 0.5006, 0.2522, 0.3476], ["Ga", 0.7506, 0.9969, 0.3484], ["Ga", 0.4979, 0.7462, 0.3512], ["Ga", 0.7563, 0.5054, 0.35], ["As", 0.125, 0.125, 0.306], ["As", 0.375, 0.375, 0.306], ["As", 0.125, 0.625, 0.306], ["As", 0.375, 0.875, 0.306], ["As", 0.625, 0.125, 0.306], ["As", 0.875, 0.375, 0.306], ["As", 0.625, 0.625, 0.306], ["As", 0.875, 0.875, 0.306], ["Ga", 0.0, 0.0, 0.2623], ["Ga", 0.25, 0.25, 0.2623], ["Ga", 0.0, 0.5, 0.2623], ["Ga", 0.25, 0.75, 0.2623], ["Ga", 0.5, 0.0, 0.2623], ["Ga", 0.75, 0.25, 0.2623], ["Ga", 0.5, 0.5, 0.2623], ["Ga", 0.75, 0.75, 0.2623], ["As", 0.125, 0.375, 0.2185], ["As", 0.375, 0.125, 0.2185], ["As", 0.125, 0.875, 0.2185], ["As", 0.375, 0.625, 0.2185], ["As", 0.625, 0.375, 0.2185], ["As", 0.875, 0.125, 0.2185], ["As", 0.625, 0.875, 0.2185], ["As", 0.875, 0.625, 0.2185], ["Ga", 0.0, 0.25, 0.1748], ["Ga", 0.25, 0.0, 0.1748], ["Ga", 0.0, 0.75, 0.1748], ["Ga", 0.25, 0.5, 0.1748], ["Ga", 0.5, 0.25, 0.1748], ["Ga", 0.75, 0.0, 0.1748], ["Ga", 0.5, 0.75, 0.1748], ["Ga", 0.75, 0.5, 0.1748], ["As", 0.125, 0.125, 0.1311], ["As", 0.375, 0.375, 0.1311], ["As", 0.125, 0.625, 0.1311], ["As", 0.375, 0.875, 0.1311], ["As", 0.625, 0.125, 0.1311], ["As", 0.875, 0.375, 0.1311], ["As", 0.625, 0.625, 0.1311], ["As", 0.875, 0.875, 0.1311], ["Ga", 0.9971, 0.0018, 0.0851], ["Ga", 0.2474, 0.2523, 0.0886], ["Ga", 0.9952, 0.5057, 0.0878], ["Ga", 0.2437, 0.756, 0.0884], ["Ga", 0.5023, 0.0, 0.086], ["Ga", 0.7494, 0.25, 0.0863], ["Ga", 0.5017, 0.4984, 0.0869], ["Ga", 0.749, 0.7517, 0.0853], ["As", 0.1271, 0.3832, 0.0471], ["As", 0.3655, 0.1254, 0.0444], ["As", 0.1198, 0.8753, 0.0414], ["As", 0.3739, 0.6314, 0.0485], ["As", 0.6242, 0.3702, 0.0395], ["As", 0.8748, 0.1323, 0.039], ["As", 0.6337, 0.8833, 0.0403], ["As", 0.876, 0.6283, 0.0411], ["Ga", 0.9989, 0.2759, 0.0014], ["Ga", 0.2668, 0.9809, 0.0002], ["Ga", 0.01, 0.7421, 0.9939], ["Ga", 0.231, 0.5306, 0.0068], ["Ga", 0.5053, 0.2237, 0.0002], ["Ga", 0.7269, 0.0404, 0.9923], ["Ga", 0.4826, 0.7678, 0.0055], ["Ga", 0.7778, 0.4755, 1.0], ["O", 0.6769, 0.0382, 0.8664], ["Hf", 0.4817, 0.3702, 0.5269], ["Hf", 0.3453, 0.9096, 0.8058], ["O", 0.3657, 0.8594, 0.9799], ["Hf", 0.8928, 0.9377, 0.5292], ["Hf", 0.8242, 0.3662, 0.8274], ["Hf", 0.677, 0.4799, 0.6237], ["O", 0.1529, 0.6308, 0.585], ["O", 0.8994, 0.1687, 0.8239], ["O", 0.0915, 0.405, 0.6015], ["O", 0.1396, 0.6644, 0.8582], ["O", 0.5836, 0.6744, 0.8645], ["Si", 0.7563, 0.7699, 0.6112], ["O", 0.9455, 0.4187, 0.7094], ["O", 0.4014, 0.9058, 0.4525], ["O", 0.5484, 0.5179, 0.4893], ["Hf", 0.2657, 0.3504, 0.5905], ["Hf", 0.0716, 0.3482, 0.7491], ["Si", 0.0298, 0.1148, 0.8107], ["O", 0.3102, 0.7118, 0.7249], ["O", 0.3523, 0.6933, 0.9034], ["Si", 0.248, 0.2093, 0.6891], ["Hf", 0.6252, 0.6158, 0.9207], ["Hf", 0.3001, 0.2212, 0.8332], ["O", 0.0168, 0.6271, 0.7968], ["O", 0.921, 0.8391, 0.9602], ["Hf", 0.6244, 0.6283, 0.5302], ["Hf", 0.9714, 0.355, 0.6508], ["Hf", 0.5596, 0.0887, 0.9171], ["O", 0.9465, 0.6377, 0.9288], ["O", 0.0859, 0.2259, 0.9586], ["O", 0.0913, 0.6355, 0.4615], ["O", 0.5749, 0.1571, 0.7603], ["O", 0.7599, 0.0523, 0.5196], ["O", 0.5448, 0.6692, 0.9681], ["O", 0.3217, 0.4372, 0.5436], ["Hf", 0.8334, 0.1337, 0.8828], ["O", 0.48, 0.2581, 0.945], ["O", 0.6002, 0.2348, 0.5171], ["O", 0.4338, 0.31, 0.8056], ["O", 0.4906, 0.7288, 0.5554], ["O", 0.8416, 0.5238, 0.8592], ["Hf", 0.6103, 0.8494, 0.8501], ["Si", 0.8846, 0.7664, 0.9183], ["O", 0.7124, 0.6403, 0.5906], ["O", 0.9846, 0.5456, 0.6426], ["O", 0.3054, 0.8116, 0.6026], ["O", 0.2907, 0.4888, 0.8716], ["O", 0.8696, 0.309, 0.8891], ["Hf", 0.1626, 0.668, 0.7548], ["O", 0.8183, 0.8441, 0.5742], ["O", 0.4171, 0.8377, 0.6701], ["O", 0.1569, 0.8043, 0.9164], ["Si", 0.6298, 0.0991, 0.5067], ["Si", 0.4439, 0.4694, 0.661], ["Hf", 0.327, 0.8659, 0.9167], ["O", 0.1289, 0.1614, 0.8453], ["O", 0.9472, 0.5558, 0.5622], ["O", 0.1376, 0.0055, 0.6245], ["O", 0.5932, 0.4687, 0.5638], ["O", 0.0322, 0.7911, 0.5303], ["O", 0.4364, 0.7752, 0.8277], ["O", 0.9879, 0.3979, 0.8027], ["O", 0.5395, 0.3672, 0.644], ["Hf", 0.0993, 0.8411, 0.8519], ["Hf", 0.8384, 0.6414, 0.8067], ["Hf", 0.1277, 0.499, 0.8333], ["O", 0.2911, 0.7325, 0.5006], ["Hf", 0.6277, 0.5697, 0.7409], ["O", 0.7405, 0.1008, 0.9377], ["O", 0.6939, 0.256, 0.8409], ["O", 0.0772, 0.4691, 0.8938], ["O", 0.2677, 0.0665, 0.6948], ["Hf", 0.4428, 0.8604, 0.5076], ["O", 0.7409, 0.7819, 0.8175], ["O", 0.5107, 0.1123, 0.6805], ["O", 0.4142, 0.0308, 0.6083], ["O", 0.4055, 0.3555, 0.4642], ["O", 0.0329, 0.9737, 0.8155], ["O", 0.263, 0.9411, 0.5323], ["O", 0.5299, 0.0062, 0.5212], ["Si", 0.047, 0.5445, 0.5972], ["O", 0.4596, 0.4768, 0.7112], ["O", 0.0623, 0.1773, 0.767], ["O", 0.7928, 0.6563, 0.745], ["O", 0.3321, 0.2613, 0.7262], ["O", 0.8354, 0.7396, 0.651], ["O", 0.8596, 0.8702, 0.4681], ["O", 0.1859, 0.4846, 0.7391], ["Hf", 0.1382, 0.1361, 0.9129], ["O", 0.9096, 0.3948, 0.9773], ["Hf", 0.4341, 0.0996, 0.7347], ["O", 0.197, 0.812, 0.7942], ["O", 0.3104, 0.2284, 0.6434], ["O", 0.7412, 0.758, 0.9134], ["Hf", 0.1973, 0.7735, 0.5511], ["O", 0.8115, 0.3758, 0.6269], ["O", 0.7055, 0.5329, 0.6839], ["O", 0.7405, 0.4877, 0.7895], ["O", 0.278, 0.5739, 0.8009], ["O", 0.0036, 0.0433, 0.5623], ["O", 0.6297, 0.8294, 0.6231], ["O", 0.6219, 0.0977, 0.4539], ["Hf", 0.8918, 0.6226, 0.6928], ["O", 0.2888, 0.4824, 0.9557], ["Hf", 0.297, 0.9571, 0.6414], ["Hf", 0.9519, 0.6222, 0.5072], ["O", 0.9366, 0.8081, 0.8739], ["Hf", 0.477, 0.1834, 0.6277], ["O", 0.9425, 0.47, 0.4796], ["O", 0.5075, 0.4885, 0.8952], ["O", 0.9808, 0.0642, 0.9005], ["O", 0.4594, 0.1592, 0.8692], ["O", 0.0247, 0.0178, 0.4867], ["Si", 0.0665, 0.1096, 0.6014], ["O", 0.2311, 0.1835, 0.4833], ["O", 0.0347, 0.6927, 0.7143], ["O", 0.166, 0.1867, 0.5736], ["Hf", 0.4776, 0.75, 0.6173], ["O", 0.2452, 0.0239, 0.9444], ["O", 0.742, 0.5035, 0.9443], ["O", 0.3192, 0.4526, 0.639], ["O", 0.1337, 0.6378, 0.9789], ["O", 0.2673, 0.2578, 0.8951], ["O", 0.2126, 0.3528, 0.8013], ["O", 0.4977, 0.5377, 0.7886], ["O", 0.5924, 0.771, 0.4871], ["Hf", 0.4261, 0.6013, 0.8461], ["Hf", 0.1876, 0.6206, 0.9161], ["O", 0.5011, 0.9256, 0.9056], ["O", 0.425, 0.2643, 0.5746], ["O", 0.3373, 0.0896, 0.793], ["Si", 0.4261, 0.79, 0.7182], ["O", 0.2607, 0.9392, 0.8618], ["O", 0.7807, 0.6611, 0.4995], ["O", 0.4128, 0.9143, 0.7439], ["O", 0.5654, 0.0771, 0.9823], ["O", 0.5468, 0.72, 0.7271], ["O", 0.5034, 0.5897, 0.6403], ["O", 0.1222, 0.2753, 0.6894], ["Hf", 0.9109, 0.4652, 0.9168], ["Hf", 0.3773, 0.3861, 0.9166], ["Hf", 0.3588, 0.434, 0.7664], ["O", 0.5271, 0.9692, 0.8146], ["Hf", 0.5707, 0.1481, 0.8204], ["Hf", 0.1607, 0.0772, 0.5205], ["O", 0.9831, 0.1897, 0.6286]]}, "definitions": "The barrier for holes is the channel's valence edge less the insulator's, and that for electrons is the insulator's conduction edge less the channel's. By our own rule, the glass's valence edge passes over one filled level for every 20 anions, which in oxides usually puts it 0.2 to 0.7 eV under the highest, and with nitrogen can put it further. Its conduction edge passes over up to as many empty levels that are spread over fewer than ten atoms.", "run_times": ["r²SCAN and HSE06 on the channel's crystal in our DFT code (8 atoms): 46 s on 16 vCPUs (Intel Xeon).", "melt, quench and vibrations of the glass with PET-MAD, 6 runs (105 atoms): 2,193 to 2,435 s each on 4 vCPUs (AMD EPYC).", "r²SCAN relaxation of the glass in our DFT code, 6 runs (105 atoms): 224 to 977 s each on 16 vCPUs (AMD EPYC, Intel Xeon).", "levels of the glass in our DFT code, once with HSE06 and twice with dielectric-dependent PBE0, 6 runs (105 atoms): 405 to 776 s each on 16 vCPUs (AMD EPYC, Intel Xeon).", "melt and quench of the insulator on the channel with PET-MAD, 10 runs (235 atoms): 507 to 1,144 s each on 16 vCPUs (AMD EPYC, Intel Xeon).", "r²SCAN relaxation of the stack in our DFT code, 10 runs (235 atoms): 318 to 927 s each on 16 vCPUs (AMD EPYC, Intel Xeon)."]}